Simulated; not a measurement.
{"formula": "Y4Fe3B6", "space_group": "C2/m", "property": "orbital make-up of the electronic states", "method": {"name": "r²SCAN, with Löwdin's projections of the states", "program": "our DFT code", "known_error": "In our tests on 61 crystals, our DFT code and VASP agreed within 0.05 eV on a centre and 1 point on a share nine times in ten, but another choice of orbitals often changes a share by 10 to 60% of itself, and typically moves a centre by 0.1 eV, or by 0.3 for an early metal's d and 0.7 for a metal's p."}, "notes": ["Our DFT code projects the states on free atoms' orbitals, made orthogonal by Löwdin's method, and our own script averages over energy, so counts and shares are approximate.", "A shell's centre is the mean energy of the middle 80% of its filled states, over all its element's atoms, and its marks are the means around their 10% and 90% points. Its count includes its share of the bonds, so a formally empty shell has one too.", "Energies are from the Fermi level, and states are counted down to −12 eV, or −17 for Y 4d and B 2p. A shell may have gaps between its marks, so its centre is a mean and needn't be a level. Weight in a distant band can pull a mark far out, and the centre too.", "Densities of states are of both spins, and are converged to about 5%, except beside narrow peaks and in dips. Those at the Fermi level are averaged over about 0.1 eV, so beside a steep edge they take in its tail.", "The rest of the states lies in shells that aren't named, such as most elements' outer s, or in no orbital, as between the atoms. Most metals' empty p shells aren't projected on, so their neighbours' counts and shares take in part of that weight.", "The d shell of Y is wide enough to take in part of the neighbours' states, so its weight in the filled states and at the Fermi level can be too high.", "The remaining notes are on the crystal's structure and ground state.", "r²SCAN puts the magnetic metals Cr, Fe and Co too low in energy beside many of their compounds, so one that has been made can seem unstable, most of all where that element is among its competing phases.", "r²SCAN can give a metal moments that are too large, or that the real one lacks, and can choose the wrong order."], "caution": "The crystal's structure or ground state is in some doubt; see the notes after the results.", "values": {"filled_shells": {"Y 4d": {"electrons_per_atom": 2.2, "centre_eV": -2.27, "lower_mark_eV": -7.1, "upper_mark_eV": -0.6}, "Fe 3d": {"electrons_per_atom": 6.7, "centre_eV": -2.36, "lower_mark_eV": -4.3, "upper_mark_eV": -0.7}, "B 2p": {"electrons_per_atom": 2.5, "centre_eV": -4.51, "lower_mark_eV": -9.1, "upper_mark_eV": -1.5}}, "states_at_the_fermi_level_per_eV_per_atom": 0.28, "mean_states_per_eV_per_atom_in_ranges_from_the_fermi_level": {"−1.5 to 0 eV": 0.64, "−0.3 to 0 eV": 0.29, "0 to 0.3 eV": 0.34, "0 to 1.5 eV": 0.46}, "shares_at_the_fermi_level_percent": {"Fe 3d": 42, "Y 4d": 35, "B 2p": 11, "the rest": 11}, "states_at_the_fermi_level_per_eV_per_atom_of_its_element": {"Y 4d": 0.32, "Fe 3d": 0.5, "B 2p": 0.066}}, "structure": {"cell": {"a": 9.312, "b": 5.346, "c": 7.526, "beta": 105.2}, "sites": [["Y", "4i", 0.2244, 0, 0.769], ["Y", "4i", 0.4444, 0, 0.2318], ["Fe", "2a", 0, 0, 0], ["Fe", "4i", 0.1279, 0, 0.3315], ["B", "4h", 0, 0.1679, 0.5], ["B", "8j", 0.1669, 0.334, 0.5013]], "relaxed_in": "r²SCAN", "starting_structure": "a calculated one from the Materials Project"}, "ground_state": {"method": "r²SCAN", "program": "our DFT code", "energy_above_hull_meV_per_atom": 75, "magnetic_order": "antiferromagnetic"}, "notes_on_the_results": {"notes": ["Within 1.5 eV of the Fermi level the density of states, per eV and atom and averaged over about 0.1 eV, is highest (0.85) at −0.85 eV. Within 1.5 eV of the Fermi level it is lowest (0.27) at −0.05 eV.", "The remaining notes are on the crystal's structure and ground state.", "The crystal's relaxation began in space group R-3m with 13 atoms in the primitive cell, and didn't keep that symmetry.", "Against the structure on which the magnetic orders were first compared, the lowest one's relaxation strains the crystal by up to 8.2% and shifts atoms by up to 0.31 Å."]}, "run_times": {"this_property": ["Our DFT code, r²SCAN single point with density of states (26 atoms, 196 k-points, 1,352-point k-mesh for the density of states, spin-polarised): 4.9 min on 16 vCPUs (Intel Xeon)."]}}